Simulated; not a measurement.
{"material": "amorphous As₂₆Te₄₀Se₃₄", "nominal_atomic_percent": {"As": 26.0, "Se": 34.0, "Te": 40.0}, "how_its_cells_were_made": "A learned potential (a NEP) cooled 6 melts of about 100 atoms (starting temperature 1200 K) at 0.7 K/ps, under 0.3 GPa, and another, PET-MAD, annealed them. VASP, in r²SCAN+rVV10 without spin, then relaxed each glass's atoms and volume at 0 K. The melts were cooled under a load, which was chosen to bring six trial glasses near their measured densities. So fast a quench leaves more disorder than a real glass has, and the composition may really crystallise or unmix.", "cell": "Number 5 of 6. One cell's values scatter about the glass's.", "atoms_in_the_cell": {"As": 26, "Se": 34, "Te": 40}, "structure": {"method": "A learned potential's quench, last relaxed in r²SCAN+rVV10 by our DFT code.", "cubic_cell_side_angstrom": 14.73, "positions_angstrom": {"As": [[4.8, 12.61, 6.24], [7.71, 1.47, 2.22], [0.49, 14.26, 12.93], [11.22, 13.17, 8.31], [0.08, 10.74, 9.87], [10.2, 11.63, 12.07], [6.43, 13.27, 1.26], [2.76, 14.48, 3.66], [9.96, 13.75, 4.85], [6.53, 4.93, 10.51], [7.9, 10.82, 6.22], [5.3, 9.06, 3.94], [9.13, 5.16, 0.71], [5.77, 7.64, 0.5], [1.86, 2.09, 10.6], [12.94, 6.68, 2.89], [5.81, 2.97, 7.55], [11.46, 2.2, 6.2], [14.54, 0.73, 5.83], [5.96, 10.88, 13.39], [0.55, 6.77, 1.93], [11.65, 9.28, 9.74], [1.19, 3.44, 3.52], [8.28, 14.24, 10.02], [1.07, 4.25, 7.67], [8.47, 3.56, 9.93]], "Se": [[10.99, 7.82, 7.99], [6.84, 4.68, 12.88], [10.13, 0.62, 8.88], [10.68, 10.56, 4.86], [5.71, 8.54, 12.97], [2.75, 0.78, 1.45], [14.0, 3.06, 8.6], [5.76, 1.47, 5.76], [8.17, 3.61, 7.58], [13.04, 10.71, 8.27], [13.5, 12.74, 13.65], [3.79, 6.17, 0.45], [3.3, 12.28, 2.92], [14.66, 3.26, 11.7], [9.18, 13.8, 12.23], [6.92, 4.42, 1.27], [5.88, 10.94, 7.57], [9.53, 1.41, 4.97], [10.28, 3.98, 2.41], [12.08, 13.52, 6.07], [3.2, 13.53, 7.83], [3.12, 3.01, 2.17], [6.34, 0.77, 0.3], [0.39, 14.09, 3.93], [2.76, 3.98, 9.38], [4.81, 9.58, 1.59], [13.35, 5.6, 5.07], [8.35, 13.19, 6.57], [0.78, 8.19, 6.89], [6.91, 10.88, 3.99], [6.99, 14.17, 3.42], [13.06, 1.98, 4.45], [7.24, 1.52, 10.82], [6.64, 7.1, 3.72]], "Te": [[5.8, 11.51, 10.93], [2.45, 12.68, 13.68], [10.21, 8.11, 4.62], [8.98, 12.47, 1.07], [8.71, 7.97, 2.32], [12.76, 14.46, 9.97], [8.88, 3.13, 13.59], [0.63, 3.62, 14.11], [11.94, 0.89, 13.68], [4.95, 7.18, 7.74], [0.62, 13.33, 9.97], [1.97, 5.87, 3.99], [9.27, 10.59, 9.87], [4.67, 0.3, 9.26], [0.2, 11.41, 0.73], [2.7, 11.35, 5.34], [13.12, 6.43, 12.66], [14.28, 7.16, 10.24], [12.59, 5.6, 8.62], [8.24, 6.88, 10.24], [6.52, 3.22, 3.72], [2.08, 9.91, 8.19], [12.57, 4.54, 1.37], [10.64, 7.63, 12.9], [2.07, 8.88, 12.67], [14.26, 8.89, 14.02], [7.72, 7.47, 7.58], [11.41, 3.17, 12.25], [2.85, 6.25, 12.84], [14.2, 9.56, 4.86], [4.56, 14.08, 11.99], [4.7, 4.96, 6.16], [2.02, 2.38, 5.85], [1.35, 9.12, 2.88], [12.35, 11.09, 2.88], [11.41, 9.24, 0.7], [3.5, 2.08, 12.59], [14.4, 1.21, 0.46], [11.03, 4.83, 5.88], [8.64, 10.45, 13.97]]}}, "density": {"method": "The volume that VASP's r²SCAN+rVV10 gave after the learned potential's quench.", "known_error": "It was about 4% under the measured density in 32 chalcogenide glasses and films.", "g_per_cm3": 5.06}, "thermal_conductivity": {"method": "Calculated by the harmonic theory of Allen and Feldman, in r²SCAN+rVV10 without spin, by our plane-wave PAW DFT code. That relaxed the cell's atoms again at its volume, to 0.003 eV/Å, and found its force constants by perturbation theory, at 300 eV and Γ. They were interpolated to 4×4×4 wavevectors, with the long-ranged forces of the Born charges. A mode's diffusivity sums its couplings to the others by the heat flux, and we gave that sum's delta function a Gaussian's standard deviation of 0.31 meV, which is four spacings of the lower half of the modes. The modes have Bose–Einstein statistics, and the structure is frozen at every temperature. Anharmonicity, the long free paths of sound waves, any electrons' heat and a film's interfaces are left out.", "known_error": "It usually reads low, and it failed its check on changes. For about 35 chalcogenide glasses and films at room temperature, it gave a median of about 0.75 of the measured value, and 0.6 to 1.15 for eight in ten. Most bulk selenides read about 0.7, as did Ge₂Sb₂Te₅, the best-measured film, while one laboratory's films and two Te-rich glasses mostly read high. It followed the changes among bulk Ge–Ga–Se glasses, but among like tellurides it did worse than assuming none. Other temperatures are unchecked, and many such glasses soften or crystallise below 600 K.", "at_300_k_w_per_m_k": 0.138, "along_x_y_and_z_at_300_k_w_per_m_k": [0.131, 0.149, 0.134], "by_temperature_w_per_m_k": {"100 K": 0.129, "150 K": 0.134, "200 K": 0.136, "250 K": 0.137, "300 K": 0.138, "400 K": 0.138, "500 K": 0.139, "600 K": 0.139}}, "dielectric_response": {"method": "Perturbation theory in r²SCAN+rVV10 by our DFT code, on one shifted k-point, with the ions' part from the harmonic modes at Γ. One soft mode can dominate that part in a cell.", "known_error": "These weren't checked against measurements, and defect levels in a quenched cell's gap can inflate them. In 99 chalcogenide cells the electronic constant was a median 6% above that of a method in VASP, and the static one 9%. In this cell, the program warned that the k-points may be too few for this response.", "electronic_dielectric_constant": 14.9, "static_dielectric_constant": 32.8, "mean_born_charges_e": {"As": 1.76, "Se": -1.43, "Te": 0.07}}, "run_times": ["r²SCAN+rVV10 relaxation, perturbation theory with a field and Allen–Feldman sums in our DFT code (100 atoms): 1,252 s on 16 vCPUs (AMD EPYC)."]}